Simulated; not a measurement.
{"title": "Oxidant's insertion, on hydroxylated β-Ga₂O₃(010), with 5.8 terminal OH and 5.8 bridging OH per nm²: first GaMe₃ binds at O–H and loses Me as CH₄; and in this step N₂O puts one oxygen into the grafted atom's bond to Me", "sort": "oxidant's insertion", "process": "Steps of this sort occur in a co-reactant's half-cycle of atomic layer deposition. These molecules and this surface are one of many combinations that were calculated for comparison, and need not be a working process.", "equation": "O–GaMe₂* + N₂O → O–GaMe(OMe)* + N₂", "notation": "A star marks what is bound to the surface. The atoms before a grafted atom count the surface's hydrogens that its ligands have taken, and it may be bonded to more. Me is methyl.", "surface": "hydroxylated β-Ga₂O₃(010), with 5.8 terminal OH and 5.8 bridging OH per nm², carrying the product of O–H* + GaMe₃ → O–GaMe₂* + CH₄. Its Ga atom is bonded to one O and one OH of the face's own", "molecules": ["GaMe₃, trimethylgallium (TMGa)", "N₂O, nitrous oxide"], "series": [{"series": "on several surfaces: first GaMe₃ binds at X–H and loses Me as CH₄; and in this step N₂O puts one oxygen into the grafted atom's bond to Me", "what_changes": "the surface", "here": "hydroxylated β-Ga₂O₃(010), with 5.8 terminal OH and 5.8 bridging OH per nm²"}, {"series": "on hydroxylated β-Ga₂O₃(010), with 5.8 terminal OH and 5.8 bridging OH per nm²: first GaL₃ binds at O–H and loses L as HL; and in this step N₂O puts one oxygen into the grafted atom's bond to L", "what_changes": "the ligand L", "here": "Me"}, {"series": "on hydroxylated β-Ga₂O₃(010), with 5.8 terminal OH and 5.8 bridging OH per nm²: first GaMe₃ binds at O–H and loses Me as CH₄; and in this step a molecule puts one oxygen into the grafted atom's bond to Me", "what_changes": "the molecule", "here": "N₂O"}], "method": {"slab": "The slab was cut from the bulk crystal, with 6 planes, of which the lowest 2 are held. Water was split on it, at places that were sought with the learned potential PET-MAD and ranked in r²SCAN+rVV10. Its back has the same ending, which is held too. The cell has r²SCAN+rVV10's own lattice constants. For this record DFT relaxed all but the 64 held atoms of the slab's 176 (Ga₄₉C₂H₃₇O₈₈), in a periodic cell of 11.59 by 12.21 Å at 104° (1.37 nm²) that is 27.5 Å high.", "dft": "Plane-wave PAW DFT in our DFT code, with a cutoff of 540 eV (around which the plane waves fade out), the Γ point alone, Gaussian smearing of 0.01 eV and a dipole correction. Each gas is one molecule in a box, at the same cutoff. Structures were converged on r²SCAN+rVV10's own forces, to 0.03 eV/Å unless a doubt says otherwise, by our optimiser, in which a learned potential only chooses the next point. Each energy is then a single point with a search for lower electronic states, magnetic ones included. The values in HSE06-D3(BJ), rev-vdW-DF2, RPBE and ωB97M-V are such single points on r²SCAN+rVV10's structures, and not those methods' own minima or saddles. RPBE has no dispersion term, so can put a state that dispersion binds, as it does a large adsorbed molecule, far too high.", "search": "Paths were searched with the potential PET-MAD (PET-MAD-S 1.6, learned from r²SCAN without spin), with D3(BJ) added. From 2 choices of reacting atoms it relaxed 224 poses with the bonds half made, tried to climb from 32 of them to saddles, and drove the bonds from 20 other starts, and found 16 paths, repeats included. A second learned potential made 181 further searches for saddles and relaxed 200 poses of the adsorbed gas. The path that is given began as the second potential's proposal. 7 of the lowest paths were then tried in DFT. The record gives one that runs downhill from the gas if there is one, and otherwise the lowest, preferring those without side reactions. Each saddle has a negative curvature in DFT, and was followed down on both sides. A lower path, or another reaction altogether, may exist. Any barrier between the gas and the path's start wasn't searched for in DFT.", "zero_point_terms": "They are harmonic, from the vibrations of 15 atoms at and around the reacting bonds, with all the others held. Each is for r²SCAN+rVV10's own states, and needn't suit a method whose value is between others.", "warnings": "The optimiser's points go through the program's interface for dynamics, which can warn of a trajectory's energy whenever the search jumps to an unrelated structure. A real change of electronic state at a given structure shows against its single point, and is then listed as a doubt."}, "known_errors": ["This sort of step hasn't been checked against measurements. Where 17 of our saddles' energies from the gas were set against experiments, mostly for small molecules on silicon and metals, r²SCAN+rVV10 was off by 0.38 eV on average (70% of their mean size), and too low in 16. On the same structures the error was 0.30 eV (55%) in rev-vdW-DF2, 0.28 eV (51%) in RPBE.", "In 97 random steps of this kind, searched with one potential, a second search with twice the tries found a path more than 0.1 eV lower, or one with no barrier, in 16, where barriers averaged 0.9 eV. Three slower ones hadn't ended, and neither search can find a mechanism that wasn't among its routes.", "On our structures, mostly of non-metals, VASP's single points repeated 133 of r²SCAN+rVV10's barriers to 0.008 eV on average (1% of their mean size), and 159 reaction energies to 0.012 eV (1%). A finer k-mesh moved such values by under 0.01 eV on average (under 1%), and by 0.17 eV at most.", "Energies are electronic ones, extrapolated to no smearing, with no zero-point, thermal or entropy terms and no spin–orbit coupling. They hold for this slab and coverage, and the slab's size wasn't varied for this case."], "reacting_bonds": {"site_and_mechanism": "with the oxygen entering the bond", "bonds_to_form": ["Ga168–O179", "C173–O179"], "bonds_to_break": ["Ga168–C173", "O179–N178"]}, "outcome": "One saddle was found on the path.", "values": [{"quantity": "barrier", "definition": "The energy of the saddle less that of the adsorbed complex. The path itself starts 0.11 eV above the latter, and no barrier between those two was calculated.", "eV": {"r²SCAN+rVV10": 2.15, "HSE06-D3(BJ)": 2.43, "rev-vdW-DF2": 1.98, "RPBE": 2.02, "ωB97M-V": 2.42}, "agreement": "The slab's 4 methods with dispersion span 0.45 eV, or 21% of r²SCAN+rVV10's value.", "zero_point_term_to_add_eV": {"r²SCAN+rVV10": -0.1}}, {"quantity": "saddle's energy from the gas", "definition": "The energy of the saddle less that of the reactants apart. It's negative where the saddle lies below the gas's level.", "eV": {"r²SCAN+rVV10": 1.74, "HSE06-D3(BJ)": 2.13, "rev-vdW-DF2": 1.69, "RPBE": 2.34, "ωB97M-V": 2.01}, "agreement": "The slab's 4 methods with dispersion agree on the sign, and span 0.44 eV, or 25% of r²SCAN+rVV10's value. RPBE, without dispersion, has the same sign as r²SCAN+rVV10.", "zero_point_term_to_add_eV": {"r²SCAN+rVV10": -0.08}}, {"quantity": "reverse barrier", "definition": "The energy of the saddle less that of the path's end.", "eV": {"r²SCAN+rVV10": 4.78, "HSE06-D3(BJ)": 5.19, "rev-vdW-DF2": 4.53, "RPBE": 4.58, "ωB97M-V": 5.57}, "agreement": "The slab's 4 methods with dispersion span 1.04 eV, or 22% of r²SCAN+rVV10's value.", "zero_point_term_to_add_eV": {"r²SCAN+rVV10": -0.11}}, {"quantity": "largest rise", "definition": "Each method's own largest rise from one state to a later one, between the reactants and the products, among the states that it calculated. In r²SCAN+rVV10 it's from the adsorbed complex to the saddle.", "eV": {"r²SCAN+rVV10": 2.15, "HSE06-D3(BJ)": 2.43, "rev-vdW-DF2": 1.98, "RPBE": 2.34, "ωB97M-V": 2.42}, "agreement": "The slab's 4 methods with dispersion span 0.45 eV, or 21% of r²SCAN+rVV10's value.", "zero_point_term_to_add_eV": {"r²SCAN+rVV10": -0.1}}, {"quantity": "adsorption energy", "definition": "The energy of the adsorbed complex less that of the reactants apart. It's negative where the gas binds, before it reacts. Only places near the reacting sites were searched.", "eV": {"r²SCAN+rVV10": -0.42, "HSE06-D3(BJ)": -0.3, "rev-vdW-DF2": -0.29, "RPBE": 0.31, "ωB97M-V": -0.41}, "agreement": "The slab's 4 methods with dispersion agree on the sign, and span 0.13 eV, or 31% of r²SCAN+rVV10's value. RPBE, without dispersion, has the opposite sign to r²SCAN+rVV10.", "zero_point_term_to_add_eV": {"r²SCAN+rVV10": 0.03}}, {"quantity": "reaction energy", "definition": "The energy of the products apart less that of the reactants apart. It's negative where the step releases energy. The surface after was relaxed from this path's end, and may not be in its lowest form.", "eV": {"r²SCAN+rVV10": -2.83, "HSE06-D3(BJ)": -2.91, "rev-vdW-DF2": -2.73, "RPBE": -2.57, "ωB97M-V": -3.36}, "agreement": "The slab's 4 methods with dispersion agree on the sign, and span 0.63 eV, or 22% of r²SCAN+rVV10's value. RPBE, without dispersion, has the same sign as r²SCAN+rVV10.", "zero_point_term_to_add_eV": {"r²SCAN+rVV10": 0.0}}, {"quantity": "reaction energy to the lowest product found", "definition": "The same equation's energy, to the lowest product of a separate search over sites and conformers, which a learned potential proposed and DFT relaxed. No path to that product was calculated. This case's series take this value. Its route or site, before it relaxed: with the oxygen entering the bond. In it Ga168 is bonded to O138, O179, C173 and O156; C169 is bonded to H172, H171, H170 and O179; O179 is bonded to C169, Ga168 and Ga127.", "eV": {"r²SCAN+rVV10": -3.38, "HSE06-D3(BJ)": -3.4, "rev-vdW-DF2": -3.13, "RPBE": -2.77, "ωB97M-V": -3.99}, "agreement": "The slab's 4 methods with dispersion agree on the sign, and span 0.86 eV, or 25% of r²SCAN+rVV10's value. RPBE, without dispersion, has the same sign as r²SCAN+rVV10."}, {"quantity": "reaction energy before anything leaves", "definition": "The energy of the path's end less that of the reactants apart.", "eV": {"r²SCAN+rVV10": -3.04, "HSE06-D3(BJ)": -3.06, "rev-vdW-DF2": -2.84, "RPBE": -2.24, "ωB97M-V": -3.57}, "agreement": "The slab's 4 methods with dispersion agree on the sign, and span 0.73 eV, or 24% of r²SCAN+rVV10's value. RPBE, without dispersion, has the same sign as r²SCAN+rVV10.", "zero_point_term_to_add_eV": {"r²SCAN+rVV10": 0.03}}, {"quantity": "desorption energy of what leaves", "definition": "The energy of the products apart less that of the path's end. It includes the surface's relaxation afterwards, and no barrier to it was searched for.", "eV": {"r²SCAN+rVV10": 0.21, "HSE06-D3(BJ)": 0.15, "rev-vdW-DF2": 0.11, "RPBE": -0.32, "ωB97M-V": 0.21}, "agreement": "The slab's 4 methods with dispersion agree on the sign, and span 0.10 eV, or 48% of r²SCAN+rVV10's value. RPBE, without dispersion, has the opposite sign to r²SCAN+rVV10.", "zero_point_term_to_add_eV": {"r²SCAN+rVV10": -0.03}}], "rate_constants": {"about": "log₁₀ of rates in s⁻¹ over one saddle at one site, by harmonic transition-state theory. Each takes its method's energies, and r²SCAN+rVV10's quantum vibrations of the atoms that the zero-point terms cover, with those under 50 cm⁻¹ raised to that. The spread is that of the methods with dispersion. It isn't the whole error, since tunnelling, other paths, anharmonic motion and the other atoms' entropy are left out. None is given where a barrier is too low for the theory, or from a molecule that the method binds by under 3kT. They haven't been checked against measurements, and aren't rates of growth or etching.", "tables": [{"of": "From the gas over the saddle. It's for a free site and an ideal gas at 1 Torr, and holds while adsorbed molecules mostly desorb again. None is given where they would mostly fill the site.", "rates": [{"celsius": 100, "log10_per_second": {"r²SCAN+rVV10": -20.1, "HSE06-D3(BJ)": -25.4, "rev-vdW-DF2": -19.4, "RPBE": -28.2, "ωB97M-V": -23.7}, "spread_in_decades": 6.0}, {"celsius": 200, "log10_per_second": {"r²SCAN+rVV10": -15.1, "HSE06-D3(BJ)": -19.3, "rev-vdW-DF2": -14.6, "RPBE": -21.5, "ωB97M-V": -18.0}, "spread_in_decades": 4.7}, {"celsius": 300, "log10_per_second": {"r²SCAN+rVV10": -11.9, "HSE06-D3(BJ)": -15.3, "rev-vdW-DF2": -11.5, "RPBE": -17.2, "ωB97M-V": -14.3}, "spread_in_decades": 3.8}, {"celsius": 400, "log10_per_second": {"r²SCAN+rVV10": -9.6, "HSE06-D3(BJ)": -12.5, "rev-vdW-DF2": -9.2, "RPBE": -14.1, "ωB97M-V": -11.6}, "spread_in_decades": 3.3}]}, {"of": "From the adsorbed complex over the saddle. The molecule can desorb instead, so this doesn't rank gases by how readily they react.", "rates": [{"celsius": 100, "log10_per_second": {"r²SCAN+rVV10": -15.1, "HSE06-D3(BJ)": -18.8, "rev-vdW-DF2": -12.7, "RPBE": null, "ωB97M-V": -18.6}, "spread_in_decades": 6.1}, {"celsius": 200, "log10_per_second": {"r²SCAN+rVV10": -9.1, "HSE06-D3(BJ)": -12.1, "rev-vdW-DF2": -7.2, "RPBE": null, "ωB97M-V": -11.9}, "spread_in_decades": 4.9}, {"celsius": 300, "log10_per_second": {"r²SCAN+rVV10": -5.2, "HSE06-D3(BJ)": -7.7, "rev-vdW-DF2": -3.7, "RPBE": null, "ωB97M-V": -7.5}, "spread_in_decades": 4.0}, {"celsius": 400, "log10_per_second": {"r²SCAN+rVV10": -2.5, "HSE06-D3(BJ)": -4.6, "rev-vdW-DF2": -1.2, "RPBE": null, "ωB97M-V": -4.4}, "spread_in_decades": 3.4}]}, {"of": "Backwards from the path's end over the saddle. The molecule can desorb instead, so this doesn't rank gases by how readily they react.", "rates": [{"celsius": 100, "log10_per_second": {"r²SCAN+rVV10": -51.1, "HSE06-D3(BJ)": -56.7, "rev-vdW-DF2": null, "RPBE": null, "ωB97M-V": -61.8}}, {"celsius": 200, "log10_per_second": {"r²SCAN+rVV10": -37.7, "HSE06-D3(BJ)": null, "rev-vdW-DF2": null, "RPBE": null, "ωB97M-V": -46.2}}, {"celsius": 300, "log10_per_second": {"r²SCAN+rVV10": -29.0, "HSE06-D3(BJ)": null, "rev-vdW-DF2": null, "RPBE": null, "ωB97M-V": -36.0}}, {"celsius": 400, "log10_per_second": {"r²SCAN+rVV10": -22.8, "HSE06-D3(BJ)": null, "rev-vdW-DF2": null, "RPBE": null, "ωB97M-V": -28.8}}]}]}, "states": {"about": "All of these are r²SCAN+rVV10's, unless a key names another method. An atom's number is its place in the cell, and a bonded neighbour is any atom within about 1.3 times the sum of the covalent radii, which at a saddle can be a mere contact. Energies count from the surface before the step, with any arriving gas far away. An imaginary wavenumber is from DFT's curvature along a direction that the optimiser's model gave, so its size is a lower limit. Stiff vibrations are the harmonic ones above 1300 cm⁻¹, of the atoms around the reacting bonds alone. A slab's gap and edges are those of the whole thin slab at its k-points, surface states and underside included, so they aren't the material's own. Where a molecule has no bound empty level, its LUMO is a state of its box. The dipole is the whole cell's, and is positive where its positive end is on top.", "in_order": [{"state": "the surface before the step", "is": "a minimum", "lengths_Å": {"Ga168–C173": 1.97}, "bonded_neighbours_Å": {"Ga168": "O138 1.93, O156 2.00, C169 1.96, C173 1.97", "C173": "H176 1.09, H174 1.09, H175 1.09, Ga168 1.97"}, "bader_charges_e": {"Ga168": 1.57, "C173": -0.41}, "gap_eV": {"r²SCAN+rVV10": 3.14, "HSE06-D3(BJ)": 4.09}, "band_edges_from_the_vacuum_eV": {"r²SCAN+rVV10": {"highest_filled": -6.5, "lowest_empty": -3.36}, "HSE06-D3(BJ)": {"highest_filled": -7.09, "lowest_empty": -3.0}}, "dipole_e_Å": 0.03}, {"state": "the arriving gas", "is": "a molecule of N₂O", "lengths_Å": {"O179–N178": 1.18}, "stiff_vibrations_per_cm": [1339, 2343], "bonded_neighbours_Å": {"N178": "N177 1.13, O179 1.18", "O179": "N178 1.18"}, "bader_charges_e": {"N178": 0.17, "O179": -0.36}, "homo_lumo_gap_eV": {"r²SCAN+rVV10": 7.43, "HSE06-D3(BJ)": 8.63}}, {"state": "the adsorbed complex", "is": "a minimum off the path, the lowest that was found with the gas whole, which may lie at another site", "energy_eV": -0.42, "lengths_Å": {"O179–N178": 1.18, "O179–Ga128": 2.74, "N178–Ga128": 3.29}, "bonded_neighbours_Å": {"Ga128": "O108 1.87, O130 1.87, O136 1.91, O156 1.92, O111 2.05", "N178": "N177 1.12, O179 1.18", "O179": "N178 1.18"}, "bader_charges_e": {"Ga128": 2.02, "N178": 0.17, "O179": -0.41, "sum over the atoms from the gas": -0.01}, "gap_eV": {"r²SCAN+rVV10": 3.09, "HSE06-D3(BJ)": 4.04}, "dipole_e_Å": -0.06}, {"state": "the path's start", "is": "a minimum", "energy_eV": -0.31, "lengths_Å": {"Ga168–O179": 3.02, "C173–O179": 3.21, "Ga168–C173": 1.98, "O179–N178": 1.18}}, {"state": "the saddle", "is": "a saddle", "energy_eV": 1.74, "lengths_Å": {"Ga168–O179": 2.09, "C173–O179": 2.22, "Ga168–C173": 2.16, "O179–N178": 1.5}, "angles_deg": {"C173–Ga168–O179": 63, "N178–O179–Ga168": 142, "Ga168–C173–O179": 57, "N178–O179–C173": 152}, "imaginary_wavenumber_per_cm": 756, "bonded_neighbours_Å": {"Ga168": "O138 1.90, O156 2.04, O179 2.09, C169 1.95, C173 2.16", "C173": "H175 1.08, H176 1.09, H174 1.09, Ga168 2.16", "N178": "N177 1.12, O179 1.50", "O179": "N178 1.50, Ga168 2.09"}, "bader_charges_e": {"Ga168": 1.66, "C173": -0.27, "N178": 0.07, "O179": -0.56}, "gap_eV": {"r²SCAN+rVV10": 2.49, "HSE06-D3(BJ)": 3.27}, "dipole_e_Å": 0.01}, {"state": "the path's end", "is": "a minimum", "energy_eV": -3.04, "lengths_Å": {"Ga168–O179": 1.84, "C173–O179": 1.41, "Ga168–C173": 2.82, "O179–N178": 2.8}, "bonded_neighbours_Å": {"Ga168": "O179 1.84, O138 1.89, O156 1.96, C169 1.94", "C173": "H175 1.09, H176 1.10, H174 1.10, O179 1.41", "N178": "N177 1.09", "O179": "C173 1.41, Ga168 1.84"}, "bader_charges_e": {"Ga168": 1.73, "C173": 0.58, "N178": -0.04, "O179": -1.23}, "gap_eV": {"r²SCAN+rVV10": 3.13, "HSE06-D3(BJ)": 4.32}, "dipole_e_Å": -0.05}, {"state": "the surface after the step", "is": "a minimum", "lengths_Å": {"Ga168–O179": 1.83, "C173–O179": 1.42, "Ga168–C173": 2.82}, "bonded_neighbours_Å": {"Ga168": "O179 1.83, O138 1.88, O156 1.97, C169 1.94", "C173": "H175 1.09, H174 1.10, H176 1.10, O179 1.42", "O179": "C173 1.42, Ga168 1.83"}, "bader_charges_e": {"Ga168": 1.73, "C173": 0.58, "O179": -1.23}, "gap_eV": {"r²SCAN+rVV10": 3.12, "HSE06-D3(BJ)": 4.31}, "band_edges_from_the_vacuum_eV": {"r²SCAN+rVV10": {"highest_filled": -6.59, "lowest_empty": -3.46}, "HSE06-D3(BJ)": {"highest_filled": -7.42, "lowest_empty": -3.11}}, "dipole_e_Å": -0.05}, {"state": "the leaving gas", "is": "a molecule of N₂", "stiff_vibrations_per_cm": [2429], "bonded_neighbours_Å": {"N178": "N177 1.09"}, "bader_charges_e": {"N178": 0.0}, "homo_lumo_gap_eV": {"r²SCAN+rVV10": 9.16, "HSE06-D3(BJ)": 10.84}}]}, "structures": {"about": "Positions in Å of the reacting groups and the atoms that hold them, with the vacuum along +z. The slab is periodic in its plane, so two bonded atoms may be printed a cell apart. The minima and saddles are r²SCAN+rVV10's.", "the path's start": "O138 -2.88 5.89 15.80; O156 -1.18 7.83 17.15; Ga168 -2.74 6.68 17.58; C169 -4.23 7.86 18.03; C173 -1.99 5.62 19.06; H174 -2.17 6.21 19.96; H175 -2.44 4.64 19.24; H176 -0.90 5.51 18.98; N177 -5.29 2.57 18.91; N178 -4.83 3.33 18.22; O179 -4.37 4.14 17.49", "the saddle": "O138 -2.88 5.88 15.74; O156 -1.30 7.76 17.10; Ga168 -2.90 6.56 17.51; C169 -4.26 7.81 18.15; C173 -1.77 5.73 19.15; H174 -2.09 6.51 19.84; H175 -1.79 4.77 19.65; H176 -0.78 5.93 18.73; N177 -5.16 3.00 18.83; N178 -4.57 3.67 18.16; O179 -3.42 4.63 18.14", "the path's end": "O138 -2.91 5.91 15.76; O156 -1.23 7.80 17.14; Ga168 -2.86 6.76 17.44; C169 -4.26 7.88 18.18; C173 -2.55 5.52 19.95; H174 -3.62 5.64 20.14; H175 -2.23 4.59 20.43; H176 -2.02 6.35 20.44; N177 -4.66 3.21 18.78; N178 -4.29 3.66 17.86; O179 -2.26 5.45 18.57"}, "run_times": ["search for the lowest product with the learned potential PET-MAD and D3(BJ), 2 runs (179 to 181 atoms): 599 to 780 s each on 16 vCPUs (AMD EPYC).", "first guesses at the step's saddles with the learned potential PET-MAD and D3(BJ), 2 runs (179 to 181 atoms): 530 to 927 s each on 16 vCPUs (AMD EPYC).", "relaxations with a learned potential, and not DFT, 3 runs (176 to 179 atoms): 53 to 61 s each on one shared H100.", "checks of the proposed structures with the learned potential PET-MAD and D3(BJ), 3 runs (179 to 181 atoms): 42 to 289 s each on 8 vCPUs (AMD EPYC, Intel Xeon).", "r²SCAN+rVV10 relaxation in our DFT code, with the learned potential PET-MAD choosing the steps, 16 runs (168 to 179 atoms): 39 to 167 s each on 16 vCPUs (AMD EPYC, Intel Xeon).", "r²SCAN+rVV10 single point in our DFT code, with a search for lower electronic states, 19 runs (168 to 179 atoms): 55 to 448 s each on 16 vCPUs (AMD EPYC, Intel Xeon).", "r²SCAN+rVV10 relaxation of a molecule in our DFT code, with the learned potential PET-MAD choosing the steps, 3 runs (2 to 13 atoms): 20 to 45 s each on 8 vCPUs (AMD EPYC, Intel Xeon).", "r²SCAN+rVV10 single point of a molecule in our DFT code, with a search for lower electronic states, 3 runs (2 to 13 atoms): 21 to 37 s each on 8 vCPUs (AMD EPYC, Intel Xeon).", "search for the step's paths with the learned potential PET-MAD and D3(BJ) (179 atoms): 5,402 s on 16 vCPUs (Intel Xeon).", "searches for saddles and their ends with a learned potential, and not DFT, 3 runs (179 atoms): 28 to 460 s each on one shared H100.", "turning groups about their bonds, with no energies: 3 s on 4 vCPUs (AMD EPYC).", "r²SCAN+rVV10 search for saddles and their ends in our DFT code, with the learned potential PET-MAD choosing the steps (179 atoms): 2,752 s on 16 vCPUs (AMD EPYC).", "rev-vdW-DF2 single point in our DFT code, with a search for lower electronic states, 2 runs (176 to 177 atoms): 61 to 91 s each on 16 vCPUs (AMD EPYC).", "RPBE single point in our DFT code, with a search for lower electronic states, 2 runs (176 to 177 atoms): 38 to 62 s each on 16 vCPUs (AMD EPYC).", "HSE06-D3(BJ) single point in our DFT code, with a search for lower electronic states (177 atoms): 16 s on one H100.", "ωB97M-V single point in our DFT code, with a search for lower electronic states (177 atoms): 33 s on one H100.", "rev-vdW-DF2 single point of a molecule in our DFT code, with a search for lower electronic states, 2 runs (2 to 3 atoms): 18 to 19 s each on 8 vCPUs (AMD EPYC, Intel Xeon).", "RPBE single point of a molecule in our DFT code, with a search for lower electronic states, 2 runs (2 to 3 atoms): 11 to 16 s each on 8 vCPUs (Intel Xeon).", "HSE06-D3(BJ) single point of a molecule in our DFT code, with a search for lower electronic states, 2 runs (2 to 3 atoms): 19 to 22 s each on 8 vCPUs (AMD EPYC, Intel Xeon).", "ωB97M-V single point of a molecule in our DFT code, with a search for lower electronic states, 2 runs (2 to 3 atoms): 44 to 56 s each on 8 vCPUs (Intel Xeon).", "HSE06-D3(BJ) single point in our DFT code, with a search for lower electronic states (176 atoms): 17 s on one H200.", "ωB97M-V single point in our DFT code, with a search for lower electronic states (176 atoms): 33 s on one H200.", "rev-vdW-DF2 single points on 4 structures in our DFT code, with a search for lower electronic states (179 atoms): 433 s on 16 vCPUs (AMD EPYC 9755).", "RPBE single points on 4 structures in our DFT code, with a search for lower electronic states (179 atoms): 273 s on 16 vCPUs (Intel Xeon 6975P-C).", "HSE06-D3(BJ) single points on 4 structures in our DFT code, with a search for lower electronic states (179 atoms): 71 s on one H100.", "ωB97M-V single points on 4 structures in our DFT code, with a search for lower electronic states (179 atoms): 149 s on one H100.", "r²SCAN+rVV10 force constants by finite differences in our DFT code, 5 runs (176 to 179 atoms): 879 to 3,892 s each on 16 vCPUs (AMD EPYC, Intel Xeon).", "r²SCAN+rVV10 force constants by finite differences in our DFT code, 2 runs (2 to 3 atoms): 45 to 64 s each on 8 vCPUs (AMD EPYC, Intel Xeon)."]}